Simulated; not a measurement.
{"material": "amorphous Hf₅₀La₃₄Al₁₆ oxynitride with 21% N", "family": "amorphous high-κ oxides", "design": {"base": "Hf", "second": "Al", "second_percent": 16, "third": "La", "third_percent": 34, "fourth": null, "fourth_percent": 0, "nitrogen": 21}, "nominal_atomic_percent": {"Al": 6.19, "Hf": 19.35, "La": 13.16, "N": 12.87, "O": 48.42}, "method": "One cell of this glass, which learned potentials quenched from the melt and DFT then relaxed. One cell's values scatter about the glass's. Springs kept the hot anions from pairing. So fast a quench leaves more disorder than a real glass has, and the composition may really crystallise or unmix. VASP then calculated the cells in r²SCAN+rVV10 at one k-point, without spin. A learned potential proposes how the ions follow a strain or a field, and directions in which it slides are pinned. That can leave one cell's modulus a fifth too high. The moduli are Voigt's averages, an upper bound. Neighbours are counted within 1.32 times the cation's usual distance to its three nearest anions, and their means are over the cations. The mean bond length averages each kind of bond's median. The formation energy is from the elements' crystals and molecules, with no correction. The electrons' responses are plain r²SCAN's. The spectrum is of independent electrons on a finer mesh, with the empty bands raised by HSE06's shift. Tauc's line is fitted where α is 30,000 to 200,000 per cm, and no gap is given where it ends well below the cells' lowest transitions. The index is at 633 nm, from ε∞ in a finite field, with that spectrum's dispersion.", "check_against_measurements": {"summary": "Against measurements on dense films and bulk glasses of oxides and oxynitrides, this method's mean error, and its root-mean-square error in a change, were: density 1% low and 5% (45 cases); Young's modulus 18% low and 21% (29 cases); index 1% high and 3% (34 cases); dielectric constant κ 3% low and 37% (76 cases); Tauc gap 13% low and 23% (31 cases, and 1 with no value). Over amorphous materials of all sorts, they were 1% high and 2% for 50 bond lengths, and 1% high and 13% for 53 coordination numbers. No formation energy or thermal conductivity was compared.", "properties": {"density": {"bar": "met", "least_change_taken_as_resolved": "12%"}, "Young's modulus": {"bar": "missed, with an error in a change of 21% (23% among films), against a bar of 11% and 64% for predicting no change", "least_change_taken_as_resolved": "26%"}, "refractive index": {"bar": "missed, with an error in a change of 4.1% among films, against a bar of 3.5% and 19% for predicting no change", "least_change_taken_as_resolved": "7%"}, "dielectric constant κ": {"bar": "missed, with an error in a change of 37% (45% among films), against a bar of 15% and 90% for predicting no change", "least_change_taken_as_resolved": "57%"}, "Tauc gap": {"bar": "missed, with an error in a change of 23%, against a bar of 9% and 39% for predicting no change", "least_change_taken_as_resolved": "26%"}, "mean bond length": {"bar": "missed, with an error in a change of 2.7% among films, against a bar of 2% and 22% for predicting no change", "least_change_taken_as_resolved": "4%"}, "mean coordination number": {"bar": "missed, with an error in a change of 13% (15% among films), against a bar of 10% and 69% for predicting no change", "least_change_taken_as_resolved": "17%"}}}, "known_limit": "In the comparison with measurements, five of nine films with much La or Zr had a calculated κ of 1.6 to 1.8 times the measured one, though two of LaLuO₃ had a third too little. So a rise in κ that comes from adding either may not be real.", "atoms_in_the_cell": {"Al": 6, "Hf": 19, "La": 13, "N": 13, "O": 47}, "density_g_per_cm3": 7.739, "youngs_modulus_gpa": 129.361, "mean_coordination": 6.026, "mean_bond_length_angstrom": 2.255, "formation_energy_ev_per_atom": -3.212, "bulk_modulus_gpa": 122.007, "shear_modulus_gpa": 48.879, "failures": [], "structure_from_the_learned_potential": {"cubic_cell_side_angstrom": 11.054, "positions_angstrom": {"Al": [[9.012, 7.764, 5.05], [0.404, 2.286, 10.574], [9.635, 1.952, 4.589], [4.117, 1.521, 7.654], [9.118, 4.956, 4.919], [9.656, 10.162, 5.332]], "Hf": [[9.595, 4.313, 10.746], [5.093, 6.566, 9.422], [8.429, 9.355, 2.478], [8.759, 0.616, 11.009], [10.341, 6.861, 2.27], [6.988, 1.362, 2.539], [4.221, 6.207, 1.67], [3.137, 4.947, 6.868], [8.067, 9.024, 8.06], [4.343, 9.894, 2.69], [5.663, 10.53, 10.553], [3.058, 0.851, 10.199], [1.531, 5.723, 10.235], [2.979, 8.657, 10.935], [8.657, 1.612, 7.569], [10.724, 8.422, 10.67], [7.155, 7.976, 0.006], [8.144, 5.557, 7.904], [10.964, 3.716, 7.608]], "La": [[0.408, 10.843, 8.362], [1.918, 1.035, 5.416], [1.793, 8.36, 4.427], [0.225, 7.089, 7.393], [6.391, 10.809, 5.504], [6.103, 2.894, 9.635], [3.882, 9.416, 7.64], [3.592, 2.381, 1.973], [5.952, 3.255, 5.417], [5.731, 7.002, 5.264], [1.268, 4.465, 4.059], [7.392, 5.05, 2.117], [0.5, 11.04, 2.001]], "N": [[10.807, 2.069, 8.844], [5.416, 0.455, 3.314], [8.986, 10.647, 7.005], [3.944, 10.556, 0.66], [8.146, 9.313, 4.52], [8.934, 6.431, 3.83], [8.975, 7.916, 0.834], [8.74, 0.188, 1.998], [1.605, 1.345, 0.434], [4.945, 0.508, 9.0], [3.44, 6.282, 10.711], [4.994, 8.57, 9.933], [9.96, 5.468, 9.021]], "O": [[6.488, 9.195, 1.528], [8.492, 7.333, 6.746], [7.513, 4.95, 5.75], [10.346, 5.195, 6.157], [1.797, 2.24, 3.49], [3.2, 4.665, 2.355], [2.448, 10.002, 9.446], [10.436, 8.887, 2.814], [7.946, 1.417, 9.376], [10.03, 8.674, 8.75], [2.497, 10.441, 3.381], [1.776, 9.821, 6.5], [9.837, 2.286, 0.345], [10.353, 10.511, 10.646], [1.207, 9.171, 0.726], [6.019, 6.299, 0.434], [6.166, 3.189, 2.784], [7.656, 4.055, 10.99], [10.555, 8.578, 5.522], [5.658, 6.328, 3.094], [4.168, 0.609, 6.156], [10.551, 0.384, 4.432], [4.107, 2.55, 10.807], [0.36, 6.669, 0.507], [7.392, 7.24, 9.148], [2.022, 6.365, 5.82], [10.25, 2.214, 6.237], [4.113, 6.702, 7.67], [7.909, 1.579, 4.435], [0.975, 6.568, 3.236], [4.36, 3.25, 7.432], [6.754, 1.732, 6.938], [2.439, 1.275, 8.211], [1.341, 7.668, 9.474], [7.616, 9.806, 9.997], [1.699, 3.519, 6.207], [6.279, 5.055, 8.565], [6.265, 9.051, 7.084], [3.512, 8.042, 1.903], [0.696, 4.004, 10.864], [4.517, 8.844, 4.543], [9.613, 5.099, 1.483], [1.556, 5.031, 8.304], [9.747, 3.596, 3.959], [6.662, 1.057, 0.508], [8.689, 3.63, 7.774], [4.453, 5.03, 5.356]]}}, "structure_relaxed_by_dft": {"cubic_cell_side_angstrom": 11.053, "positions_angstrom": {"Al": [[9.009, 7.75, 5.051], [0.396, 2.279, 10.576], [9.647, 1.938, 4.61], [4.107, 1.544, 7.652], [9.123, 4.941, 4.919], [9.639, 10.153, 5.325]], "Hf": [[9.612, 4.305, 10.768], [5.096, 6.568, 9.428], [8.415, 9.345, 2.486], [8.763, 0.601, 11.003], [10.353, 6.867, 2.265], [7.009, 1.371, 2.546], [4.229, 6.213, 1.675], [3.136, 4.956, 6.885], [8.055, 9.008, 8.057], [4.34, 9.891, 2.699], [5.671, 10.537, 10.548], [3.043, 0.851, 10.187], [1.537, 5.725, 10.231], [2.978, 8.667, 10.952], [8.665, 1.623, 7.576], [10.722, 8.414, 10.655], [7.16, 7.974, 0.002], [8.145, 5.556, 7.9], [10.967, 3.721, 7.61]], "La": [[0.396, 10.825, 8.347], [1.897, 1.043, 5.418], [1.799, 8.369, 4.413], [0.224, 7.091, 7.382], [6.395, 10.831, 5.523], [6.114, 2.893, 9.616], [3.872, 9.414, 7.642], [3.589, 2.382, 1.962], [5.933, 3.267, 5.414], [5.727, 7.015, 5.293], [1.272, 4.486, 4.071], [7.392, 5.064, 2.123], [0.483, 11.039, 2.001]], "N": [[10.772, 2.069, 8.852], [5.455, 0.439, 3.308], [8.949, 10.643, 6.995], [3.935, 10.541, 0.652], [8.124, 9.294, 4.524], [8.961, 6.418, 3.826], [8.976, 7.906, 0.831], [8.747, 0.177, 2.001], [1.611, 1.351, 0.441], [4.93, 0.509, 8.99], [3.438, 6.318, 10.718], [4.994, 8.582, 9.906], [9.96, 5.447, 9.013]], "O": [[6.479, 9.179, 1.523], [8.487, 7.321, 6.745], [7.507, 4.952, 5.725], [10.364, 5.183, 6.146], [1.816, 2.257, 3.497], [3.213, 4.664, 2.355], [2.415, 10.0, 9.451], [10.421, 8.886, 2.811], [7.951, 1.424, 9.379], [10.015, 8.675, 8.737], [2.495, 10.457, 3.371], [1.762, 9.809, 6.518], [9.849, 2.267, 0.366], [10.358, 10.499, 10.635], [1.195, 9.149, 0.734], [6.01, 6.301, 0.436], [6.172, 3.198, 2.8], [7.669, 4.049, 11.0], [10.545, 8.573, 5.524], [5.662, 6.358, 3.104], [4.16, 0.687, 6.125], [10.552, 0.365, 4.432], [4.11, 2.549, 10.794], [0.338, 6.642, 0.49], [7.384, 7.235, 9.143], [2.026, 6.378, 5.817], [10.302, 2.166, 6.249], [4.118, 6.719, 7.672], [7.92, 1.56, 4.449], [1.007, 6.579, 3.206], [4.337, 3.281, 7.485], [6.745, 1.764, 6.969], [2.429, 1.268, 8.201], [1.321, 7.658, 9.468], [7.623, 9.803, 9.993], [1.721, 3.522, 6.206], [6.283, 5.05, 8.553], [6.258, 9.045, 7.067], [3.519, 8.049, 1.916], [0.702, 3.996, 10.839], [4.484, 8.844, 4.56], [9.624, 5.09, 1.507], [1.555, 5.036, 8.3], [9.756, 3.574, 3.973], [6.674, 1.054, 0.508], [8.711, 3.634, 7.694], [4.45, 5.025, 5.368]]}}, "run_times": ["melt and quench on the learned potential PET-MAD-S 1.6, 6 runs (98 to 103 atoms): 4,835 to 5,690 s each on 4 vCPUs (Intel Xeon).", "r²SCAN+rVV10 relaxation in VASP, 6 runs (98 to 103 atoms): 346 to 2,020 s each on 16 vCPUs (AMD EPYC, Intel Xeon).", "r²SCAN response to a field in VASP, 4 runs (98 to 103 atoms): 1,861 to 6,482 s each on 16 vCPUs (AMD EPYC).", "r²SCAN+rVV10 force constants in VASP, 4 runs (98 to 103 atoms): 785 to 1,415 s each on 16 vCPUs (AMD EPYC, Intel Xeon).", "r²SCAN+rVV10 elastic constants in VASP, 6 runs (98 to 103 atoms): 1,765 to 3,011 s each on 16 vCPUs (AMD EPYC, Intel Xeon).", "HSE06 levels in VASP, 4 runs (98 to 103 atoms): 319 to 1,129 s each on 16 vCPUs (AMD EPYC, Intel Xeon).", "r²SCAN optical spectrum in VASP, 4 runs (98 to 103 atoms): 678 to 1,276 s each on 16 vCPUs (AMD EPYC, Intel Xeon)."]}